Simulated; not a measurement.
{"formula": "Ba3AlSb3", "space_group": "Cmce", "property": "refractive index and optical absorption", "method": {"name": "r²SCAN+rVV10 by independent particles, moved to HSE06's gap, without excitons, local fields, phonons or spin–orbit coupling", "program": "dft", "known_error": "In our tests on 54 crystals with direct gaps over 1.2 eV, it missed the refractive index measured below the gap by 3% on average, while Abbe numbers were about a quarter too high, and absorption near the edge was often only half the measured."}, "notes": ["If p, d or f levels of Sb form a band edge, spin–orbit coupling mixes them, which can brighten a weak or forbidden transition, though not one that parity forbids, and can shrink the spread between polarisations.", "The remaining notes are on the crystal's structure and ground state.", "Without spin–orbit coupling, a narrow gap in r²SCAN+rVV10 of a compound of Sb, Te, Hg or Tl can be too wide as well as too narrow.", "With spin–orbit coupling a gap in r²SCAN+rVV10 is usually too narrow, so it needn't be nearer the real one than the gap without."], "caution": "Some of these results are doubtful; see the notes after them.", "values": {"refractive_index_at_long_wavelengths": 3.08, "electronic_permittivity": 9.51, "refractive_index_at_589_nm": 3.53, "refractive_index_at_589_nm_by_polarisation": {"along a": 3.51, "along b": 3.55, "along c": 3.54}, "birefringence_at_long_wavelengths": 0.142, "birefringence_at_589_nm": 0.033, "abbe_number": null, "onset_of_direct_absorption_at_1_per_μm_eV": 1.2, "onset_above_band_gap_eV": 0.22, "onset_of_direct_absorption_at_10_per_μm_eV": 1.75, "direct_absorption_at_589_nm_per_μm": 18, "efficiency_of_an_ideal_solar_cell_0.5_μm_thick_by_direct_absorption_percent": 25.6}, "structure": {"cell": {"a": 21.16, "b": 7.212, "c": 14.128}, "sites": [["Ba", "8f", 0, 0.1845, 0.1483], ["Ba", "16g", 0.1744, 0.1941, 0.8707], ["Al", "8d", 0.415, 0, 0], ["Sb", "8f", 0, 0.2049, 0.3989], ["Sb", "16g", 0.1589, 0.1996, 0.6197]], "relaxed_in": "r²SCAN+rVV10", "starting_structure": "a calculated one from the Materials Project"}, "ground_state": {"method": "r²SCAN+rVV10", "program": "dft", "energy_above_hull_meV_per_atom": 0, "magnetic_order": "none"}, "notes_on_the_results": {"notes": ["Every transition is moved up by 0.26 eV, which makes the least direct gap 0.98 eV, as in HSE06. That is also its band gap.", "The transition across r²SCAN+rVV10's least direct gap, at Γ, is forbidden or nearly so: its Kane energy 2|p|²/m is under 0.01 eV. The first transition at that point whose mean Kane energy is 1 eV or more lies 0.62 eV higher.", "Some polarisation reaches 1 per μm at 1.16 eV, and at 1.29 eV all of them do, a spread of 0.13 eV. By axis, it is first reached at 1.29 eV along a, 1.24 eV along b and 1.16 eV along c.", "Up to 8 eV, the mean ε₂, smoothed, has a peak of 12 at 3.9 eV.", "Light of 589 nm lies above the direct gap, so the index there is the real part of a complex one, which we haven't tested and which can change fast with the wavelength. The mean index doesn't rise from 656 nm to 486, where it is 3.61 and 3.36, so it has no Abbe number.", "Sunlight (AM1.5G) offers 49.5 mA/cm² above the band gap of 0.98 eV, of which a film 500 nm thick on a mirror, with no reflection at its front, absorbs 40.7. With only the radiative loss of a perfect absorber with that gap, a film's efficiency would be 25.6%.", "Spin–orbit coupling, which is left out, narrows the least direct gap by 0.18 eV, and may move the onsets by as much.", "The onsets share the error of HSE06's gap. In our tests on 27 semiconductors to which it gave under 1 eV, HSE06 missed the measured gap by 0.2 eV on average.", "The remaining notes are on the crystal's structure and ground state.", "Learned potentials relaxed some other structures of this formula and put them higher, and DFT didn't calculate them, so one may still be lower.", "The ground state's band edges weren't searched for again with spin–orbit coupling, so its gap with that may be too wide."]}, "run_times": {"this_property": ["HSE06 single point with band energies (28 atoms, 6 k-points, bands at 4 k-points): 29 s on 32 vCPUs (AMD EPYC).", "r²SCAN+rVV10 single point with independent-particle optics (28 atoms, 45 k-points, 240 empty bands): 2.4 min on one H100 GPU.", "r²SCAN+rVV10 single point with independent-particle optics (28 atoms, 45 k-points, 1 k-point for the optics, 108 empty bands): 46 s on 16 vCPUs (AMD EPYC).", "Together these used 28 vCPU-minutes and 2.4 min of an H100."]}}